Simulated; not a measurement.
{"formula": "BeZnSn2As4", "space_group": "I-4", "property": "point defect", "of": {"defect": "Be vacancy"}, "method": {"name": "r²SCAN supercell at one k-point, searched from several starting structures in PBEsol, corrected for its size, and set against HSE06's band edges", "program": "VASP 6.6.1, with our DFT code for the band edges and the permittivity, and pydefect 0.10.1 for the correction", "known_error": "This sort of defect wasn't checked systematically, but donors' levels deeper than 0.1 eV were 0.4 eV from measured ones on average, and anion vacancies' 0.6 eV; formation energies were 0.5 eV off for Schottky and Frenkel pairs, nearly all in halides, and a like calculation of neutral oxygen vacancies was 0.8 eV off."}, "notes": ["Charges from +4 to −2 were calculated, in a supercell of 48 atoms whose images lie 10.7 Å apart. There, at one mean-value k-point, away from Γ, VASP relaxed 26 defect structures with PBEsol, and then, with r²SCAN, the best at each charge that the defect held. A relaxation stops, often at its first step in the second functional, once it is predicted to gain under 4 meV more in the first or 8 meV in the second, and that gain is counted. One that runs out of steps may have up to 50 meV left. The size correction (after Kumagai and Oba) uses a static permittivity of 14.3 to 14.4 by axis.", "At a charge of 0 or above, the vacancy's holes can bond the anions around it in many ways. So further starting structures brought those anions together, or moved one towards the empty site. The most promising new structures, if any, were also relaxed in r²SCAN, and count where it finds them clearly lower. A still lower one isn't ruled out.", "The remaining notes are on the crystal's structure and ground state.", "With spin–orbit coupling a gap in r²SCAN is usually too narrow, so it needn't be nearer the real one than the gap without."], "caution": "Some of these results are doubtful; see the notes after them.", "structure": {"cell": {"a": 5.73, "c": 11.554}, "sites": [["Be", "2a", 0, 0, 0], ["Zn", "2c", 0, 0.5, 0.25], ["Sn", "2b", 0, 0, 0.5], ["Sn", "2d", 0, 0.5, 0.75], ["As", "8g", 0.2119, 0.2362, 0.1197]], "relaxed_in": "r²SCAN", "starting_structure": "a calculated one from the Open Quantum Materials Database"}, "values": {"host_band_gap_eV": 1.15, "stable_charges": [1, 0, -2], "transition_levels": [{"charges": "+1/0", "above_valence_band_eV": 0.12, "below_conduction_band_eV": 1.03}, {"charges": "0/-2", "above_valence_band_eV": 0.32, "below_conduction_band_eV": 0.83}], "formation_energy_with_fermi_level_at_valence_band_top_eV": {"+3": 2.49, "+1": 1.52, "0": 1.65, "-1": 2.07, "-2": 2.27}, "formation_energy_with_fermi_level_in_mid_gap_eV": 1.12, "growth_for_these_energies": {"favours_the_defect": "most", "chemical_potentials_from_elements_at_0_K_eV": {"Be": -0.85}, "in_equilibrium_with": ["the phases into which the crystal would decompose, in its place", "solid BeSnAs₂ from the Materials Project", "solid SnAs₂ (structure by analogy)"]}, "opposite_growth": {"chemical_potentials_from_elements_at_0_K_eV": {"Be": 0.0}, "in_equilibrium_with": ["the phases into which the crystal would decompose, in its place", "elemental Be"], "adds_to_formation_energy_eV": 0.85}, "unpaired_electrons": {"+1": 1, "0": 0, "-2": 0}, "capture_of_a_carrier": {"charge_before": 0, "captures": "electron", "zero_phonon_line_eV": 0.73, "relaxation_energy_eV": 0.99, "mean_phonon_energy_meV": null, "huang_rhys_factor": null, "classical_barrier_to_nonradiative_capture_eV": null, "emission_peak_if_radiative_eV": null, "emission_width_at_300_K_eV": null}}, "ground_state": {"method": "r²SCAN", "program": "our DFT code", "energy_above_hull_meV_per_atom": 5, "magnetic_order": "none"}, "notes_on_the_results": {"notes": ["Aligned by the mean electrostatic potential, HSE06's valence-band top lies 0.19 eV below r²SCAN's, and its conduction-band bottom 0.17 eV above r²SCAN's, whose gap is 0.79 eV with the supercell's settings. These values leave out spin–orbit coupling, which narrows the ground state's gap by 0.11 eV. Unless it is said below, a deep level stays put while those edges move, so its depth changes by that edge's shift.", "The level (0/−2) takes more than one electron at once (negative U), and there the charge −1 lies 0.11 eV higher.", "At a charge of −2, its 4 nearest As (at first 2.28 Å away) move about 0.15 Å inwards. At a charge of 0, one As atom nearby moves 1.8 Å, into the empty site, and then has 3 As at 2.52 to 2.63 Å. At a charge of +1, with one unpaired electron and 59% of the atoms' spin on two Sn and two As, one As atom nearby moves 2.0 Å, into the empty site, and then has 3 As at 2.51 Å.", "These energies put the crystal 5 meV per atom above its competing phases of other formulas, which is within the functional's error, so it is taken as level with them, which narrows the chemical potentials' range or fixes them.", "At a charge of 0 the defect can capture an electron from the conduction-band bottom, which frees 0.73 eV. The atoms then rearrange, by 15.6 amu^½ Å in mass-weighted distance, and give 0.99 eV to phonons, which is more than that, so it gives off no light. An atom moves by 1.5 Å or more, so that distance is too long if a like site lies nearer. By the forces that set off that motion, the phonons' mean energy is 5 meV, and so the Huang–Rhys factor is 185. The two states' parabolas cross 0.02 eV up, which is the classical barrier to capture without light. Any error in HSE06's gap passes into these energies. This capture is at the level (0/−1), 0.42 eV above the valence-band top and 0.73 eV below the conduction-band bottom. That isn't among the levels above, since the state at a charge of −1 misses being stable by 0.11 eV where it comes nearest. In that state, with one unpaired electron and 39% of the atoms' spin on two As, its 4 nearest As (at first 2.28 Å away) move about 0.15 Å inwards. One pair of parabolas doesn't describe so long a move, so the phonons' energy, the Huang–Rhys factor and the barrier can't be trusted. In our tests in GaN, this method's emission peaks were 0.15 to 0.9 eV too low.", "These numbers aren't settled, and are only for information. With the Fermi level at the valence-band top, the formation energy came out at 1.99 eV at a charge of +2.", "With the Fermi level at the valence-band top, the formation energy is 2.98 eV at a charge of +4. By these runs that charge is never stable, and in a larger cell the defect may not keep it.", "With the Fermi level less than 0.01 eV below the conduction-band bottom its energy is below zero, so it would form until it had pushed the Fermi level back.", "At a charge of +3, where it isn't stable, the last carriers may be the band's own, which only so small a cell holds near the defect. The level (+1/0) lies inside r²SCAN's own valence band, and would leave the gap if it moved with that edge to HSE06's. At a charge of 0 and +1 it has in effect become As on Be's site beside a vacancy of As. No barrier to that change was calculated, so a plain vacancy may persist, with other levels. Only the nearest neighbours are listed, so longer bonds may be left out.", "The remaining notes are on the crystal's structure and ground state.", "At its size, the gap in r²SCAN is typically 20 to 40% too narrow, by our tests, and can be under half the real one."]}, "run_times": {"this_property": ["Our DFT code, r²SCAN single point (8 atoms, 4×4×4 k-mesh): 10 s on 4 vCPUs (Intel Xeon Platinum 8488C).", "Our DFT code, HSE06 single point with band energies (8 atoms, 75 k-points, bands at 2 k-points): 56 s on 16 vCPUs (AMD EPYC).", "Our DFT code, r²SCAN single point with band energies (8 atoms, 5×5×5 k-mesh, bands at 4 k-points): 11 s on 4 vCPUs (Intel Xeon Platinum 8488C).", "Our DFT code, r²SCAN DFPT Γ-point phonons, permittivity and Born charges with their ground state (8 atoms, 200 k-points, further k-points of its own for the field's response): 5.3 min on 4 vCPUs (Intel Xeon 6975P-C).", "pydefect, finite-size charge corrections, 29 runs: 2 to 3 s each on 4 vCPUs, summing to 64 s.", "Its runs, timed or not, include those on the perfect crystal, and any on an element, but not those behind its hull of competing phases."]}}